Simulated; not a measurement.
{"formula": "RhAuZn", "space_group": "P6_3/mmc", "property": "plasma frequency and Fermi velocity", "method": {"name": "r²SCAN", "program": "The DFT code and BoltzTraP2 26.3.1", "known_error": "In our tests on 28 metals, its plasma frequencies missed the measured ones by 13% in the median and were mostly too high, most of all in the magnets Fe and FeSn, at 1.7 and 2.6 times the measured."}, "notes": ["BoltzTraP2 interpolated the bands from 189 irreducible k-points. The sums over the Fermi surface are at 300 K, without spin–orbit coupling. The plasma frequency is Drude's, unscreened. All electrons are taken to have one mean free path λ, which isn't calculated. Correlations that make electrons heavier are left out."], "values": {"plasma_frequency_eV": 4.13, "rms_fermi_velocity_1e5_m_per_s": 7.9, "resistivity_times_mean_free_path_1e-16_ohm_m2": 23.1, "lowest_plasma_frequency_eV": 3.71, "highest_plasma_frequency_eV": 4.87, "resistivity_times_mean_free_path_along_best_axis_1e-16_ohm_m2": 16.3, "resistivity_times_mean_free_path_along_worst_axis_1e-16_ohm_m2": 29.2}, "structure": {"cell": {"a": 4.381, "c": 5.369}, "sites": [["Rh", "2c", "1/3", "2/3", 0.25], ["Au", "2a", 0, 0, 0], ["Zn", "2d", "1/3", "2/3", 0.75]], "relaxed_in": "r²SCAN", "starting_structure": "a calculated one from the Alexandria database"}, "ground_state": {"method": "r²SCAN", "program": "dft", "energy_above_hull_meV_per_atom": 91, "magnetic_order": "none"}, "notes_on_the_results": {"notes": ["The plasma frequency is 3.71 eV in the ab plane and 4.87 along c, with a root mean square of 4.13. On their own k-mesh, these sums have 0.16 states per eV and atom at the Fermi level.", "The resistivity times λ is 29.2 × 10⁻¹⁶ Ω m² in the ab plane and 16.3 along c, with a harmonic mean of 23.1."]}, "run_times": {"this_property": ["r²SCAN single point with band energies, 3 runs (6 atoms, 648 k-points): from 12 s (bands at 80 k-points) to 18 s (bands at 320 k-points) on 4 vCPUs (AMD EPYC), summing to 42 s.", "BoltzTraP2, band interpolation and Boltzmann transport, 2 runs (6 atoms, 6 bands): 10 s (80 irreducible k-points) and 14 s (189 irreducible k-points) on 4 vCPUs (AMD EPYC).", "Together these used 4.4 vCPU-minutes."]}}